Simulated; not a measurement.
{"series": "Kr through sheets with no defect", "what_changes": "the sheet", "about": "These values are gathered from the members' own records, and the series may have further members that aren't given here. A pair of members is compared in the methods that have both. The methods disagree on it if two put it in opposite orders, each by more than any stated margin, and it's otherwise too close to tell if one is within that margin. Signs are counted likewise. A percentage is null where the mean size is within the margin. Agreement between methods doesn't show that they're right.", "quantities": [{"quantity": "the highest saddle on the lowest way through that was found, over the free gas and the empty sheet (negative where it's no barrier to a molecule that comes from the gas), in eV", "methods_and_checks": ["Plane-wave PAW DFT in VASP 6.6.1, on a neutral, free-standing sheet. r²SCAN+rVV10 (in TaS₂ and NbS₂, rev-vdW-DF2) relaxed the minima and paths, which the learned potential PET-MAD-S 1.6 proposed, and the other functionals are single points at its structures. Energies are static, with no zero-point terms. This kind missed four of its five marks against measurements, in r²SCAN+rVV10, one of them only for want of two rates. The barriers out of bilayer silica's cage for Ar, Kr and Xe are 1% under, 11% over and 22% over those that we infer from release temperatures on Ru (Zhong et al., Adv. Funct. Mater. 29, 1806583), so their rise from Ar to Xe is 57% too steep. Ten wells on graphene are 19% deeper in all than values scaled from graphite's, and neon's twice as deep. Three wells' heights are within 4%. Of twelve measured limits on rates through perfect sheets, ten are met, and for two we have no rate. We found no measured barrier for a known vacancy, boundary or hole, so those are unchecked. The search can miss a lower path or minimum. Eight random cases were searched again, harder and from another seed: seven gave the same within 2 meV, and one a top 16% higher. In cells 1.8 times as large, three cases on graphene and h-BN had tops and wells within 7%. The other functionals are at the main one's lattice constant, so part of their spread is strain. In graphene and h-BN, RPBE gains about 0.8 eV for each Å by which the sheet's bonds lengthen in all, which can be most of a low barrier, and rev-vdW-DF2 a third of that. On the chalcogenides that turns the relaxations' noise into up to 0.01 eV, or all of helium's well. "], "members": [{"member": "graphene", "r²SCAN+rVV10": 19.45, "HSE06+D3(BJ)": 20.18, "rev-vdW-DF2": 18.55, "RPBE+D3(0)": 18.44}, {"member": "hexagonal bilayer SiO₂", "r²SCAN+rVV10": 1.79, "HSE06+D3(BJ)": 1.86, "rev-vdW-DF2": 1.83, "RPBE+D3(0)": 2.22}], "agreement": {"margin": 0.05, "all methods": {"on_each_member's_sign": {"agree": 2, "disagree": 0}, "on_each_pair's_order": {"agree": 1, "disagree": 0}}, "HSE06+D3(BJ) against r²SCAN+rVV10": {"on_each_member's_sign": {"agree": 2, "disagree": 0}, "on_each_pair's_order": {"agree": 1, "disagree": 0}, "mean_difference": 0.4, "mean_absolute_difference_as_percent_of_the_mean_size": 3.8, "mean_absolute_difference_in_changes_between_members_as_percent_of_their_mean_size": 3.7}, "rev-vdW-DF2 against r²SCAN+rVV10": {"on_each_member's_sign": {"agree": 2, "disagree": 0}, "on_each_pair's_order": {"agree": 1, "disagree": 0}, "mean_difference": -0.43, "mean_absolute_difference_as_percent_of_the_mean_size": 4.4, "mean_absolute_difference_in_changes_between_members_as_percent_of_their_mean_size": 5.3}, "RPBE+D3(0) against r²SCAN+rVV10": {"on_each_member's_sign": {"agree": 2, "disagree": 0}, "on_each_pair's_order": {"agree": 1, "disagree": 0}, "mean_difference": -0.29, "mean_absolute_difference_as_percent_of_the_mean_size": 6.8, "mean_absolute_difference_in_changes_between_members_as_percent_of_their_mean_size": 8.2}}}, {"quantity": "the lowest unbonded minimum that was found at the opening before any hump of the way through, from above, over the free gas and the empty sheet (negative where it binds), in eV", "methods_and_checks": ["Plane-wave PAW DFT in VASP 6.6.1, on a neutral, free-standing sheet. r²SCAN+rVV10 (in TaS₂ and NbS₂, rev-vdW-DF2) relaxed the minima and paths, which the learned potential PET-MAD-S 1.6 proposed, and the other functionals are single points at its structures. Energies are static, with no zero-point terms. This kind missed four of its five marks against measurements, in r²SCAN+rVV10, one of them only for want of two rates. The barriers out of bilayer silica's cage for Ar, Kr and Xe are 1% under, 11% over and 22% over those that we infer from release temperatures on Ru (Zhong et al., Adv. Funct. Mater. 29, 1806583), so their rise from Ar to Xe is 57% too steep. Ten wells on graphene are 19% deeper in all than values scaled from graphite's, and neon's twice as deep. Three wells' heights are within 4%. Of twelve measured limits on rates through perfect sheets, ten are met, and for two we have no rate. We found no measured barrier for a known vacancy, boundary or hole, so those are unchecked. The search can miss a lower path or minimum. Eight random cases were searched again, harder and from another seed: seven gave the same within 2 meV, and one a top 16% higher. In cells 1.8 times as large, three cases on graphene and h-BN had tops and wells within 7%. The other functionals are at the main one's lattice constant, so part of their spread is strain. In graphene and h-BN, RPBE gains about 0.8 eV for each Å by which the sheet's bonds lengthen in all, which can be most of a low barrier, and rev-vdW-DF2 a third of that. On the chalcogenides that turns the relaxations' noise into up to 0.01 eV, or all of helium's well. "], "members": [{"member": "graphene", "r²SCAN+rVV10": -0.123, "HSE06+D3(BJ)": -0.137, "rev-vdW-DF2": -0.119, "RPBE+D3(0)": -0.112}, {"member": "hexagonal bilayer SiO₂", "r²SCAN+rVV10": -0.135, "HSE06+D3(BJ)": -0.156, "rev-vdW-DF2": -0.122, "RPBE+D3(0)": -0.128}], "agreement": {"margin": 0.02, "all methods": {"on_each_member's_sign": {"agree": 2, "disagree": 0}, "on_each_pair's_order": {"agree": 0, "disagree": 0, "too_close_to_tell": 1}}, "HSE06+D3(BJ) against r²SCAN+rVV10": {"on_each_member's_sign": {"agree": 2, "disagree": 0}, "on_each_pair's_order": {"agree": 0, "disagree": 0, "too_close_to_tell": 1}, "mean_difference": -0.0175, "mean_absolute_difference_as_percent_of_the_mean_size": 13.6, "mean_absolute_difference_in_changes_between_members_as_percent_of_their_mean_size": null}, "rev-vdW-DF2 against r²SCAN+rVV10": {"on_each_member's_sign": {"agree": 2, "disagree": 0}, "on_each_pair's_order": {"agree": 0, "disagree": 0, "too_close_to_tell": 1}, "mean_difference": 0.0085, "mean_absolute_difference_as_percent_of_the_mean_size": 6.6, "mean_absolute_difference_in_changes_between_members_as_percent_of_their_mean_size": null}, "RPBE+D3(0) against r²SCAN+rVV10": {"on_each_member's_sign": {"agree": 2, "disagree": 0}, "on_each_pair's_order": {"agree": 0, "disagree": 0, "too_close_to_tell": 1}, "mean_difference": 0.009, "mean_absolute_difference_as_percent_of_the_mean_size": 7.0, "mean_absolute_difference_in_changes_between_members_as_percent_of_their_mean_size": null}}}]}